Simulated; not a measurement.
{"formula": "Ca4Mg3Cu", "space_group": "P4/mmm", "property": "plasma frequency and Fermi velocity", "method": {"name": "r²SCAN", "program": "The DFT code and BoltzTraP2 26.3.1", "known_error": "In our tests on 28 metals, its plasma frequencies missed the measured ones by 13% in the median and were mostly too high, most of all in the magnets Fe and FeSn, at 1.7 and 2.6 times the measured."}, "notes": ["BoltzTraP2 interpolated the bands from 1520 irreducible k-points. The sums over the Fermi surface are at 300 K, without spin–orbit coupling. The plasma frequency is Drude's, unscreened. All electrons are taken to have one mean free path λ, which isn't calculated. Correlations that make electrons heavier are left out."], "structure": {"cell": {"a": 3.707, "c": 16.775}, "sites": [["Ca", "2g", 0, 0, 0.1323], ["Ca", "2g", 0, 0, 0.3992], ["Mg", "1c", 0.5, 0.5, 0], ["Mg", "2h", 0.5, 0.5, 0.2643], ["Cu", "1d", 0.5, 0.5, 0.5]], "relaxed_in": "r²SCAN", "starting_structure": "a calculated one from the Alexandria database"}, "values": {"plasma_frequency_eV": 5.11, "rms_fermi_velocity_1e5_m_per_s": 6.16, "resistivity_times_mean_free_path_1e-16_ohm_m2": 12.9, "lowest_plasma_frequency_eV": 4.93, "highest_plasma_frequency_eV": 5.2, "resistivity_times_mean_free_path_along_best_axis_1e-16_ohm_m2": 12.3, "resistivity_times_mean_free_path_along_worst_axis_1e-16_ohm_m2": 14.2}, "ground_state": {"method": "r²SCAN", "program": "dft", "energy_above_hull_meV_per_atom": 66, "magnetic_order": "none"}, "notes_on_the_results": {"notes": ["The plasma frequency is 5.20 eV in the ab plane and 4.93 along c, with a root mean square of 5.11. On their own k-mesh, these sums have 0.76 states per eV and atom at the Fermi level.", "The resistivity times λ is 12.3 × 10⁻¹⁶ Ω m² in the ab plane and 14.2 along c, with a harmonic mean of 12.9."]}, "run_times": {"this_property": ["r²SCAN single point with band energies (8 atoms, 256 k-points, bands at 45 k-points): 15 s on 4 vCPUs (AMD EPYC).", "r²SCAN single point with band energies, 8 runs (8 atoms, 256 k-points): from 10 s (bands at 255 k-points) to 27 s (bands at 1,520 k-points) on 16 vCPUs (AMD EPYC), summing to 2.0 min.", "BoltzTraP2, band interpolation and Boltzmann transport, 5 runs (8 atoms, 9 bands): from 13 s (45 irreducible k-points) to 30 s (1,520 irreducible k-points) on 4 vCPUs (AMD EPYC), summing to 87 s.", "Together these used 38 vCPU-minutes."]}}